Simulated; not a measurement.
{"formula": "Ca(OH)2", "space_group": "P-3m1", "property": "the elastic constants, and the bulk, shear and Young's moduli", "method": {"name": "small strains, starting from the crystal as relaxed in AM05", "program": "VASP 6.6.1", "run_in": "AM05", "as_run": ["VASP strained the relaxed crystal, in AM05."], "by_quantity": ["bulk modulus: AM05, Hill's mean"], "in_general": "The cell is strained slightly along each independent direction, its atoms are relaxed, and the elastic constants are read from the stresses, in the ground state's own method and magnetic order. The moduli are Hill's means for a dense polycrystal at 0 K. They say how a perfect crystal gives at first, and nothing of when it yields or breaks. Our DFT code, VASP or ABINIT gives the forces and stresses, and our own scripts fit the constants to them. Outside our DFT code they also relax the atoms, and they correct VASP's stress for its cutoff."}, "notes": ["VASP strained the relaxed crystal, in AM05."], "caution": "Some of these results are doubtful; see the notes after them.", "structure": {"cell": {"a": 3.581, "c": 4.894}, "sites": [["Ca", "1a", 0, 0, 0], ["O", "2d", "1/3", "2/3", 0.2325], ["H", "2d", "1/3", "2/3", 0.4314]], "relaxed_in": "AM05", "starting_structure": "a measured one from the Crystallography Open Database"}, "values": {"bulk_modulus_in_GPa": 30, "shear_modulus_in_GPa": 18, "Young's_modulus_in_GPa": 46}, "notes_on_the_results": {"notes": ["Elastic constants in GPa (atoms relaxed under strains of about 1%, x along a and y in the plane of a and b): C₁₁ = 102, C₁₂ = 30.6, C₁₃ = 6.0, C₃₃ = 32.8, C₄₄ = 7.6, C₁₄ = 1.3.", "A polycrystal, by Hill's mean: bulk modulus 30.2 GPa, shear modulus 18.3 GPa, Young's modulus 45.8 GPa, Poisson's ratio 0.25. The crystal is so anisotropic that the mean is only a rough guide, since Reuss's and Voigt's bounds put the bulk modulus between 24.6 and 35.8 GPa and the shear modulus between 13.5 and 23.2 GPa."]}, "run_times": {"this_calculation": ["The learned potential PET-OMat, finite-difference Hessian to precondition DFT's relaxation, 5 runs (5 atoms): 10 to 13 s each on 4 vCPUs (AMD EPYC), summing to 56 s.", "VASP, AM05 relaxation in a fixed cell for the elastic constants, 5 runs (5 atoms, 384 k-points): from 16 s (1 step) to 43 s (2 steps) on 16 vCPUs (AMD EPYC), summing to 2.9 min.", "Together these used 50 vCPU-minutes."]}}